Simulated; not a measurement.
{"formula": "BaIn2Te4", "space_group": "I4/m", "property": "Bader charges", "method": {"name": "r²SCAN+rVV10, with Bader's analysis of the density", "program": "our DFT code", "known_error": "In our tests on over 100 crystals, our DFT code's and VASP's mean charges of an element differed by 0.01 e in the median, and by about 0.3 e at most, in perchlorates, where our DFT code's match a calculation with all the electrons."}, "notes": ["A Bader charge is not an oxidation state: in a salt it's usually smaller, and in an alloy it also counts how the atoms share the space.", "Our own script averages the atoms' charges, and gives any maximum of the density on a bond between two like atoms of a non-metal or metalloid to those atoms.", "The values leave out spin–orbit coupling.", "The remaining notes are on the crystal's structure and ground state.", "The gap in r²SCAN+rVV10 is typically 20 to 30% too narrow, by our tests.", "With spin–orbit coupling a gap in r²SCAN+rVV10 is usually too narrow, so it needn't be nearer the real one than the gap without."], "structure": {"cell": {"a": 8.726, "c": 6.925}, "sites": [["Ba", "2a", 0, 0, 0], ["In", "4d", 0, 0.5, 0.25], ["Te", "8h", 0.2042, 0.3481, 0]], "relaxed_in": "r²SCAN+rVV10", "starting_structure": "a calculated one from the Alexandria database"}, "values": {"mean_charges_e": {"Ba": 1.52, "In": 0.8, "Te": -0.78}, "mean_basin_volumes_Å3": {"Ba": 33.3, "In": 22.3, "Te": 46.4}}, "ground_state": {"method": "r²SCAN+rVV10", "program": "our DFT code", "energy_above_hull_meV_per_atom": 89, "magnetic_order": "none"}, "notes_on_the_results": {"notes": ["The remaining notes are on the crystal's structure and ground state.", "The crystal lies 89 meV per atom above another structure of this formula, one from the Materials Project in space group Cccm."]}, "run_times": {"this_property": ["Our DFT code, r²SCAN+rVV10 single point with Bader charges (7 atoms, 192 k-points): 29 s on 4 vCPUs (Intel Xeon)."]}}